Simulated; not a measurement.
{"formula": "Co2MnSn", "space_group": "P4/mmm", "property": "magnetic ground state among collinear orders", "method": {"name": "r²SCAN", "program": "dft", "known_error": "On metals of V to Ni other than oxides and halides in our tests, it told rightly whether a magnet has a net moment or is an antiferromagnet in 82 of 96, made strong magnets' net moments 14% too large on average, and gave moments to 13 of 22 that have no magnetic order. Its competing phases and elements may have used any of our builds. Put on one zero, their energies agreed within 0.13 meV per atom in nine of ten, but about one magnetic run in fifty ended in another state."}, "notes": ["The moments are spins alone, and a site's is that within a sphere whose radius is about 0.4 of its atom's shortest bond.", "The values with spin–orbit coupling rest on a further run, with no atom moved and the spins started along c. All the others leave it out.", "The polarisation is averaged over about 0.1 eV.", "Moments that are too large can reverse the polarisation's sign, as they do in iron.", "r²SCAN puts the magnetic metals Cr, Fe and Co too low in energy beside many of their compounds, so one that has been made can seem unstable, most of all where that element is among its competing phases.", "In our tests r²SCAN made most magnetic metals' net moments too large, a few by over half. A weak moment can be several times too large, and even a large one may not be real."], "caution": "Some of these results are doubtful; see the notes after them.", "values": {"magnetic_order": "ferromagnetic", "kind_of_order_is_decided_in_this_method": true, "net_moment_μB_per_formula_unit": 5.13, "magnetisation_T": 1.12, "site_moments_μB": {"Co": 1.03, "Mn": 3.43, "Sn": -0.07}, "spin_polarisation_at_fermi_level_percent": 14, "with_spin_orbit": {"sizes_of_spin_moments_μB": {"Co": 1.03, "Mn": 3.43}, "net_spin_moment_μB_per_formula_unit": 5.13}, "without_it_on_the_same_k_points": {"sizes_of_spin_moments_μB": {"Co": 1.03, "Mn": 3.43}, "net_spin_moment_μB_per_formula_unit": 5.12}, "list_of_orders": [{"order": "parallel spins", "energy_meV_per_magnetic_atom": 0}, {"order": "spins opposed in 1/4 of the Co–Mn pairs at 2.59 Å, half of the Co–Co pairs at 2.92 Å and half at 4.13 Å (1.3 μB on Co)", "energy_meV_per_magnetic_atom": 55}, {"order": "spins opposed in half of the Co–Mn pairs at 2.59 Å, half of the Co–Co pairs at 2.92 Å and all at 4.13 Å", "energy_meV_per_magnetic_atom": 119}]}, "measured": ["Measured on Co2MnSn (L2_1, Fm-3m): ordered moment 0.75 μB (for Co).", "Measured on Co2MnSn (L2_1, Fm-3m): ordered moment 4 μB (for Mn).", "Measured on Co2MnSn (L2_1, Fm-3m): ordered moment 3.6 μB (for Mn).", "Measured on Co2MnSn (Fm-3m): saturation magnetisation 0.993 T (298 K, effective magnetisation, includes small anisotropy contribution; 100 nm film, ferromagnetic resonance).", "Measured on Co2MnSn (Fm-3m): saturation moment per atom 1.27 μB.", "Measured on Co2MnSn (Fm-3m): saturation moment per atom 1.27 μB (saturation magnetisation)."], "structure": {"cell": {"a": 4.13, "c": 3.117}, "sites": [["Co", "2e", 0, 0.5, 0.5], ["Mn", "1a", 0, 0, 0], ["Sn", "1c", 0.5, 0.5, 0]], "relaxed_in": "r²SCAN", "starting_structure": "a calculated one from the Open Quantum Materials Database"}, "ground_state": {"method": "r²SCAN", "program": "dft", "energy_above_hull_meV_per_atom": 89}, "notes_on_the_results": {"notes": ["By their coarse meshes of k-points, the list's energies can be several meV off.", "The crystal lies 89 meV per atom above another structure of this formula, a measured one (COD 1525316) in space group Fm-3m.", "This is the lowest state found from nine collinear starts. The list's distances and energies, per Co or Mn atom, are from rougher runs with fewer k-points, on the structure relaxed from parallel spins. With the two compared states relaxed and with the full k-points, the best other state lies 32 meV per Co or Mn atom higher. The list leaves out further states, from +138 up.", "The best other state, which lay at +55 meV per Co or Mn atom in the rougher runs, has relaxed into a structure that differs from the ground state's by a strain of up to 3.6% and shifts of up to 0.05 Å. A start with parallel spins that is relaxed from there reaches no clearly lower form.", "It isn't a half-metal: the minority spin has a gap of 1.24 eV, but the Fermi level lies 0.05 eV below it."]}}